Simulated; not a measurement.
{"formula": "CuZn2WO6", "space_group": "P1", "property": "electric field gradients and quadrupole couplings", "method": {"name": "r²SCAN+U (U = 3 eV on Cu and 3 eV on W)", "program": "dft", "known_error": "In our tests on 74 crystals, none a known magnet or with a U, 83 quadrupole couplings lay typically 10% from the measured ones, but small ones can be far off, and in four salts with nearly degenerate d orbitals Fe's Mössbauer splittings were mostly 1.6 to 3 times too large."}, "notes": ["The gradients are for atoms at rest. Vzz is the tensor's principal value of largest size. A coupling is the size of eQVzz/h, for the isotope's tabulated quadrupole moment Q (Stone, IAEA, INDC(NDS)-0833, 2021). A site's number counts its element's sites in the structure's order.", "Spin–orbit coupling is left out, which can move the gradients at and beside W. In our tests it moved some heavy elements' by next to nothing, and Bi's in Bi₂Se₃ by over half.", "We haven't compared a gradient at W with measurement, so the known error doesn't cover it.", "The gradients are those of the magnetic state, whose order, uneven filling of the orbitals or slight distortion can give a site a gradient or an asymmetry that the structure's symmetry forbids. Where it makes a site's atoms differ, the largest is given. An NQR line leaves out the hyperfine field of that order, which would split it.", "The remaining notes are on the crystal's structure and ground state.", "In our tests on ten oxides and oxychlorides of divalent Cu, the gap in r²SCAN with a U missed measured ones by 0.4 eV on average, and was from 1.0 too narrow to 0.4 too wide.", "r²SCAN+U can choose the wrong magnetic order, or give one to a crystal that really has none."], "caution": "Some of these results are doubtful; see the notes after them.", "values": {"sites": {"Cu": {"Vzz_1e21_V_per_m2": -14.2, "asymmetry": 0.07, "Vzz_axis": "at 85° to its shortest bond (to O)", "isotope": "63Cu", "quadrupole_coupling_size_MHz": 75.6, "highest_NQR_line_MHz": 37.8}, "Zn1": {"Vzz_1e21_V_per_m2": 11.2, "asymmetry": 0.35, "isotope": "67Zn", "quadrupole_coupling_size_MHz": 32.9, "highest_NQR_line_MHz": 9.64}, "Zn2": {"Vzz_1e21_V_per_m2": -7.05, "asymmetry": 0.94, "isotope": "67Zn", "quadrupole_coupling_size_MHz": 20.8, "highest_NQR_line_MHz": 5.56}, "W": {"Vzz_1e21_V_per_m2": -25.5, "asymmetry": 0.3}, "O1": {"Vzz_1e21_V_per_m2": -3.74, "asymmetry": 0.43, "isotope": "17O", "quadrupole_coupling_size_MHz": 2.31, "highest_NQR_line_MHz": 0.671}, "O2": {"Vzz_1e21_V_per_m2": -4.53, "asymmetry": 0.65, "isotope": "17O", "quadrupole_coupling_size_MHz": 2.8, "highest_NQR_line_MHz": 0.785}, "O3": {"Vzz_1e21_V_per_m2": 3.41, "asymmetry": 0.94, "isotope": "17O", "quadrupole_coupling_size_MHz": 2.11, "highest_NQR_line_MHz": 0.563}, "O4": {"Vzz_1e21_V_per_m2": 3.51, "asymmetry": 0.53, "isotope": "17O", "quadrupole_coupling_size_MHz": 2.17, "highest_NQR_line_MHz": 0.622}, "O5": {"Vzz_1e21_V_per_m2": -2.82, "asymmetry": 0.92, "isotope": "17O", "quadrupole_coupling_size_MHz": 1.75, "highest_NQR_line_MHz": 0.468}, "O6": {"Vzz_1e21_V_per_m2": 3.8, "asymmetry": 0.87, "isotope": "17O", "quadrupole_coupling_size_MHz": 2.35, "highest_NQR_line_MHz": 0.636}}}, "structure": {"cell": {"a": 4.943, "b": 5.342, "c": 5.318, "alpha": 63.91, "beta": 63.51, "gamma": 89.91}, "sites": [["Cu", "1a", 0, 0, 0], ["Zn", "1a", 0.2033, 0.6926, 0.5346], ["Zn", "1a", 0.75, 0.1418, 0.554], ["W", "1a", 0.4928, 0.497, 0.0029], ["O", "1a", 0.145, 0.2449, 0.1272], ["O", "1a", 0.2508, 0.7477, 0.1341], ["O", "1a", 0.4878, 0.3345, 0.3901], ["O", "1a", 0.5595, 0.7538, 0.5774], ["O", "1a", 0.7942, 0.3035, 0.825], ["O", "1a", 0.8842, 0.8109, 0.8151]], "relaxed_in": "r²SCAN+U (U = 3 eV on Cu and 3 eV on W)", "starting_structure": "a calculated one from the Materials Project"}, "ground_state": {"method": "r²SCAN+U", "program": "dft", "energy_above_hull_meV_per_atom": 78, "magnetic_order": "antiferromagnetic"}, "notes_on_the_results": {"notes": ["By Löwdin's projections, Cu's d orbitals hold 9.26 electrons, and dxy + dx²−y² − (dxz + dyz)/2 − dz² is −0.66, with z along the axis of Vzz. These counts move charge from anions to cations, so they compare only between sites with like neighbours, and to about 0.03 electron. A positive imbalance makes Vzz more positive, but uneven p orbitals, which aren't counted, often outweigh it.", "Where the asymmetry is near 1, Vzz's sign and axis say little.", "The remaining notes are on the crystal's structure and ground state.", "The electrons with a U may settle in several states, and this is the lowest that a search found in this cell."]}, "run_times": {"this_property": ["r²SCAN+U single point with electric field gradients (20 atoms, 196 k-points, spin-polarised): 46 s on 16 vCPUs (AMD EPYC).", "r²SCAN+U single point (20 atoms, 196 k-points, spin-polarised): 53 s on 16 vCPUs (AMD EPYC).", "Together these used 26 vCPU-minutes."]}}